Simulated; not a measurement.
{"material": "amorphous Mg₀.₈Si₀.₂O₁.₂ on GaN", "family": "amorphous insulators on GaN and silicon carbide", "design": {"channel": "GaN", "host": "Mg", "guest": "Si", "share": 0.2, "nitrogen": 0}, "what": "one cell of amorphous Mg₀.₈Si₀.₂O₁.₂", "formula": "Mg48O72Si12", "method": "Quenched from the melt with the learned potential PET-MAD, which also gave the vibrations, and relaxed with its cell in r²SCAN (our DFT code). The gap with vibrations is from one snapshot, so its difference from the gap at rest is noisy. A gap is at Γ. It passes over one filled level for every 20 anions, and up to as many empty ones that are spread over fewer than ten atoms. The optical permittivity is from r²SCAN in VASP.", "check_against_measurements": {"summary": "Barriers for holes were compared with 18 photoemission values from three groups, mostly of simple oxides on GaN. A change of insulator within one group's values was 0.63 eV off, against 1.03 eV for predicting no change, but among the metal oxides alone it was hardly better than predicting no change. Barriers for electrons failed the same check (1.6 eV off, no better than no change), and oxynitrides, the interface's own dipole and the other properties are unchecked.", "properties": {"barrier for holes": {"bar": "missed, with an error in a change of 0.63 eV, where 0.5 was allowed and predicting no change gives 1.03", "least_change_taken_as_resolved": "0.65 eV"}}, "failed": {"barrier for electrons": "an error in a change of 1.63 eV, against a bar of 0.50 and 1.60 for predicting no change"}}, "known_limit": "Against 12 measured cases on GaN and SiC, ten of this method's conduction edges were within about 0.8 eV, as often high as low. MgO's was about 3 eV too low, and that of an oxide of Al and Ti 1.5 eV too high. So a change in the barrier for electrons between insulators was no better than predicting none.", "caveats": ["By our own rule, a cell is partly crystallised if its cations' strongest Bragg peak is over half a perfect crystal's. Glassy ones have 0.15 to 0.4 of it, and some lie between.", "The hybrid's gaps of these glasses can miss those of real films by about 2 eV either way. Silica's is 9.9 eV against a measured 8.9 (Afanas'ev and Stesmans, 2000), and MgO's barriers on GaN are 2.3 eV for holes and 0.1 for electrons, against a measured 1.2 and 2.8 (Supardan and colleagues, 2019)."], "quench_ps": 13.8, "partly_crystallised": false, "density_g_cm3": 2.806, "optical_permittivity_zz": 2.659, "gap_ev": {"r2scan": 3.919, "hse06": 4.935, "dielectric_dependent_pbe0": 6.889, "dielectric_dependent_pbe0_with_vibrations": 6.511}, "cations": {"Mg": {"anions_around": 4.521, "median_bond_angstrom": 2.024}, "Si": {"anions_around": 4.0, "median_bond_angstrom": 1.633}}, "largest_force_left_ev_angstrom": 0.035, "structure_from_learned_potential": {"lattice_angstrom": [[11.639, 0.0, 0.0], [0.0, 11.639, 0.0], [0.0, 0.0, 11.639]], "sites_fractional": [["Mg", 0.9281, 0.7873, 0.8735], ["O", 0.7983, 0.4366, 0.3903], ["Mg", 0.8202, 0.6168, 0.1154], ["O", 0.3814, 0.3675, 0.6953], ["O", 0.1675, 0.2264, 0.5395], ["O", 0.6109, 0.051, 0.4661], ["Mg", 0.5528, 0.6671, 0.4973], ["O", 0.6274, 0.7496, 0.6256], ["O", 0.778, 0.1346, 0.0826], ["Mg", 0.5709, 0.1768, 0.5914], ["Si", 0.4786, 0.9377, 0.1467], ["O", 0.9493, 0.491, 0.8904], ["Mg", 0.3859, 0.605, 0.9262], ["Mg", 0.5861, 0.7321, 0.9873], ["Mg", 0.2661, 0.3349, 0.8204], ["Mg", 0.1206, 0.5313, 0.8093], ["Mg", 0.7558, 0.1643, 0.4175], ["O", 0.3809, 0.2285, 0.9036], ["O", 0.1839, 0.2854, 0.1139], ["Si", 0.3603, 0.0048, 0.582], ["O", 0.4371, 0.61, 0.297], ["Mg", 0.1465, 0.4178, 0.5691], ["Mg", 0.022, 0.2745, 0.8241], ["Mg", 0.7915, 0.7996, 0.6125], ["Mg", 0.3882, 0.8526, 0.3869], ["O", 0.1347, 0.1602, 0.8824], ["O", 0.5484, 0.0272, 0.2331], ["Mg", 0.1303, 0.8299, 0.3291], ["O", 0.9904, 0.6565, 0.1326], ["O", 0.692, 0.5127, 0.7819], ["O", 0.2955, 0.4405, 0.4621], ["Mg", 0.3342, 0.2614, 0.5707], ["O", 0.2524, 0.5779, 0.161], ["O", 0.4223, 0.9941, 0.0299], ["Si", 0.8908, 0.4051, 0.9869], ["O", 0.1229, 0.8286, 0.1499], ["O", 0.5406, 0.9589, 0.8064], ["O", 0.2102, 0.9315, 0.9004], ["O", 0.8748, 0.6992, 0.7252], ["Mg", 0.7146, 0.2043, 0.9271], ["Mg", 0.8554, 0.5349, 0.7564], ["Mg", 0.2323, 0.712, 0.6025], ["Si", 0.8703, 0.1214, 0.1862], ["O", 0.8935, 0.8317, 0.0529], ["O", 0.2825, 0.7619, 0.757], ["Si", 0.3929, 0.5636, 0.174], ["Mg", 0.234, 0.4325, 0.0791], ["Mg", 0.2595, 0.9066, 0.0842], ["O", 0.6316, 0.2301, 0.7656], ["O", 0.0185, 0.0233, 0.6518], ["O", 0.3675, 0.888, 0.2185], ["O", 0.9095, 0.6159, 0.4763], ["O", 0.2197, 0.076, 0.1056], ["O", 0.739, 0.0396, 0.8845], ["Si", 0.2352, 0.1826, 0.1957], ["Mg", 0.9979, 0.6657, 0.6089], ["Mg", 0.0936, 0.0147, 0.8127], ["O", 0.4659, 0.2635, 0.4592], ["O", 0.0947, 0.7191, 0.8873], ["O", 0.9006, 0.2118, 0.7279], ["O", 0.9731, 0.0555, 0.1205], ["Si", 0.2177, 0.7924, 0.8742], ["O", 0.081, 0.806, 0.6063], ["Mg", 0.5754, 0.7117, 0.2431], ["O", 0.9249, 0.142, 0.4555], ["Mg", 0.5088, 0.0874, 0.9121], ["Mg", 0.0687, 0.174, 0.0438], ["Mg", 0.0148, 0.2592, 0.3661], ["O", 0.8636, 0.4533, 0.1129], ["Mg", 0.1509, 0.6736, 0.0667], ["Si", 0.8922, 0.4737, 0.4844], ["O", 0.1431, 0.1722, 0.2986], ["O", 0.3458, 0.0233, 0.4403], ["Mg", 0.0059, 0.1889, 0.5937], ["O", 0.5548, 0.8073, 0.3888], ["O", 0.5704, 0.8361, 0.12], ["O", 0.2273, 0.9805, 0.6248], ["O", 0.8602, 0.4458, 0.6189], ["O", 0.2876, 0.7451, 0.9863], ["O", 0.9103, 0.2438, 0.2369], ["O", 0.4349, 0.8901, 0.5914], ["O", 0.1236, 0.3714, 0.7404], ["Mg", 0.6671, 0.9369, 0.3441], ["O", 0.1321, 0.5779, 0.6416], ["Mg", 0.6027, 0.9109, 0.564], ["Mg", 0.6384, 0.3727, 0.4342], ["Mg", 0.193, 0.0996, 0.4331], ["Mg", 0.84, 0.7229, 0.3628], ["O", 0.7022, 0.2615, 0.5385], ["O", 0.3981, 0.42, 0.1648], ["O", 0.9484, 0.9535, 0.8579], ["O", 0.7976, 0.863, 0.4562], ["O", 0.699, 0.5936, 0.991], ["Mg", 0.3167, 0.603, 0.4154], ["Mg", 0.9172, 0.9753, 0.3957], ["O", 0.2472, 0.7558, 0.4196], ["Mg", 0.4632, 0.317, 0.0395], ["O", 0.7089, 0.8115, 0.8735], ["O", 0.7571, 0.3741, 0.9382], ["Mg", 0.6345, 0.1573, 0.1673], ["O", 0.253, 0.4863, 0.9203], ["O", 0.5742, 0.199, 0.0209], ["O", 0.0908, 0.9603, 0.4406], ["Mg", 0.3859, 0.3535, 0.3389], ["Mg", 0.4256, 0.4812, 0.5805], ["O", 0.4712, 0.6221, 0.0775], ["O", 0.5068, 0.6824, 0.8421], ["Mg", 0.7658, 0.3074, 0.6789], ["O", 0.8011, 0.044, 0.2847], ["O", 0.4098, 0.1192, 0.6396], ["Mg", 0.7966, 0.3663, 0.2412], ["O", 0.9589, 0.827, 0.2883], ["O", 0.3925, 0.6492, 0.572], ["Si", 0.1003, 0.9376, 0.5795], ["Mg", 0.659, 0.6781, 0.7721], ["Si", 0.9834, 0.7951, 0.1523], ["Mg", 0.8623, 0.99, 0.9991], ["Si", 0.6753, 0.9347, 0.815], ["O", 0.3622, 0.2041, 0.2486], ["Si", 0.6622, 0.4825, 0.9153], ["O", 0.9592, 0.2862, 0.9798], ["Mg", 0.4981, 0.3174, 0.8017], ["O", 0.5337, 0.4302, 0.9279], ["O", 0.665, 0.2667, 0.29], ["Mg", 0.4759, 0.1205, 0.3651], ["Mg", 0.4458, 0.7621, 0.7058], ["O", 0.5624, 0.504, 0.4918], ["O", 0.012, 0.4023, 0.4596], ["O", 0.7367, 0.6744, 0.2448], ["Mg", 0.2785, 0.098, 0.9479], ["O", 0.7375, 0.9456, 0.6856], ["Mg", 0.864, 0.0469, 0.7434]]}, "structure_after_r2scan": {"lattice_angstrom": [[11.656, -0.229, 0.011], [-0.229, 11.735, -0.171], [0.011, -0.171, 11.495]], "sites_fractional": [["Mg", 0.9189, 0.786, 0.8746], ["O", 0.7971, 0.4382, 0.3938], ["Mg", 0.8189, 0.6141, 0.1194], ["O", 0.388, 0.3708, 0.699], ["O", 0.1713, 0.224, 0.5437], ["O", 0.6177, 0.0501, 0.462], ["Mg", 0.5447, 0.658, 0.4795], ["O", 0.6292, 0.737, 0.6135], ["O", 0.7748, 0.1403, 0.0812], ["Mg", 0.5765, 0.1731, 0.5916], ["Si", 0.4808, 0.9304, 0.1467], ["O", 0.9474, 0.5007, 0.8949], ["Mg", 0.3751, 0.6239, 0.9281], ["Mg", 0.5921, 0.725, 0.9846], ["Mg", 0.27, 0.3607, 0.8221], ["Mg", 0.1137, 0.5368, 0.8117], ["Mg", 0.7599, 0.1625, 0.4179], ["O", 0.3599, 0.2526, 0.9127], ["O", 0.1867, 0.291, 0.1211], ["Si", 0.3671, 0.0038, 0.5796], ["O", 0.4348, 0.6264, 0.3019], ["Mg", 0.1479, 0.4183, 0.5702], ["Mg", 0.0244, 0.2725, 0.8265], ["Mg", 0.7928, 0.7933, 0.6129], ["Mg", 0.3903, 0.8469, 0.3883], ["O", 0.1206, 0.1559, 0.8866], ["O", 0.5494, 0.0288, 0.2292], ["Mg", 0.1298, 0.8271, 0.3325], ["O", 0.9883, 0.6613, 0.1298], ["O", 0.6903, 0.505, 0.7804], ["O", 0.2916, 0.4411, 0.4639], ["Mg", 0.3389, 0.2559, 0.579], ["O", 0.2513, 0.5849, 0.1664], ["O", 0.4254, 0.9784, 0.0287], ["Si", 0.8925, 0.4102, 0.9887], ["O", 0.1225, 0.8354, 0.1517], ["O", 0.5337, 0.9212, 0.7996], ["O", 0.2048, 0.9362, 0.8987], ["O", 0.8746, 0.6973, 0.7234], ["Mg", 0.7074, 0.203, 0.9224], ["Mg", 0.854, 0.5376, 0.7597], ["Mg", 0.2358, 0.7151, 0.6043], ["Si", 0.8685, 0.1243, 0.184], ["O", 0.8925, 0.8338, 0.0535], ["O", 0.2868, 0.7662, 0.76], ["Si", 0.3915, 0.5732, 0.1775], ["Mg", 0.236, 0.4371, 0.0814], ["Mg", 0.2615, 0.9153, 0.0841], ["O", 0.6326, 0.2253, 0.7635], ["O", 0.0231, 0.021, 0.6552], ["O", 0.3703, 0.8815, 0.2194], ["O", 0.9156, 0.616, 0.475], ["O", 0.2295, 0.0836, 0.1029], ["O", 0.7076, 0.0264, 0.8963], ["Si", 0.2448, 0.191, 0.1958], ["Mg", 0.0017, 0.6662, 0.6126], ["Mg", 0.0783, 0.0085, 0.8245], ["O", 0.4689, 0.2588, 0.4669], ["O", 0.0888, 0.7258, 0.8813], ["O", 0.8999, 0.2073, 0.7289], ["O", 0.9683, 0.0611, 0.1133], ["Si", 0.2134, 0.7983, 0.8733], ["O", 0.0843, 0.8075, 0.6098], ["Mg", 0.5778, 0.7154, 0.2381], ["O", 0.929, 0.139, 0.4574], ["Mg", 0.527, 0.0501, 0.918], ["Mg", 0.0665, 0.184, 0.0491], ["Mg", 0.0239, 0.2563, 0.3688], ["O", 0.8617, 0.4548, 0.1176], ["Mg", 0.1509, 0.6764, 0.0706], ["Si", 0.8973, 0.4745, 0.4845], ["O", 0.1538, 0.1728, 0.3006], ["O", 0.3507, 0.0265, 0.4383], ["Mg", 0.0129, 0.1835, 0.5974], ["O", 0.5599, 0.8121, 0.3847], ["O", 0.5799, 0.8385, 0.1193], ["O", 0.2343, 0.9799, 0.6238], ["O", 0.8667, 0.4474, 0.621], ["O", 0.2808, 0.7554, 0.988], ["O", 0.9129, 0.2448, 0.2417], ["O", 0.4383, 0.8897, 0.5797], ["O", 0.1239, 0.3747, 0.744], ["Mg", 0.6667, 0.942, 0.329], ["O", 0.1329, 0.5797, 0.6431], ["Mg", 0.6112, 0.8978, 0.5417], ["Mg", 0.6403, 0.368, 0.4361], ["Mg", 0.1989, 0.0981, 0.4331], ["Mg", 0.8398, 0.7222, 0.3666], ["O", 0.7071, 0.2629, 0.5382], ["O", 0.3994, 0.4327, 0.1679], ["O", 0.9267, 0.9523, 0.8543], ["O", 0.7978, 0.8629, 0.4597], ["O", 0.701, 0.5892, 0.9928], ["Mg", 0.3065, 0.6015, 0.4145], ["Mg", 0.9183, 0.9742, 0.3954], ["O", 0.2434, 0.7541, 0.4222], ["Mg", 0.4573, 0.313, 0.0482], ["O", 0.7119, 0.7988, 0.8664], ["O", 0.7609, 0.3722, 0.9348], ["Mg", 0.6273, 0.1609, 0.1593], ["O", 0.2448, 0.5035, 0.9252], ["O", 0.5627, 0.1916, 0.0114], ["O", 0.0933, 0.9596, 0.4423], ["Mg", 0.408, 0.3697, 0.3542], ["Mg", 0.4191, 0.4849, 0.5819], ["O", 0.4683, 0.6324, 0.0785], ["O", 0.5048, 0.6753, 0.8386], ["Mg", 0.7718, 0.3057, 0.6816], ["O", 0.804, 0.042, 0.2809], ["O", 0.4169, 0.1162, 0.6479], ["Mg", 0.8002, 0.3638, 0.2441], ["O", 0.9573, 0.8281, 0.29], ["O", 0.3927, 0.6501, 0.569], ["Si", 0.1056, 0.9371, 0.5816], ["Mg", 0.6496, 0.6631, 0.76], ["Si", 0.9829, 0.799, 0.1515], ["Mg", 0.8481, 0.986, 0.0], ["Si", 0.671, 0.9165, 0.8103], ["O", 0.3752, 0.2181, 0.2417], ["Si", 0.6638, 0.4755, 0.9163], ["O", 0.9659, 0.2985, 0.9832], ["Mg", 0.4937, 0.3023, 0.8093], ["O", 0.5392, 0.4181, 0.9357], ["O", 0.6639, 0.264, 0.2884], ["Mg", 0.4808, 0.1248, 0.3619], ["Mg", 0.4516, 0.7753, 0.7112], ["O", 0.5375, 0.4902, 0.4599], ["O", 0.0141, 0.4039, 0.4567], ["O", 0.7343, 0.6736, 0.2476], ["Mg", 0.2708, 0.1116, 0.9393], ["O", 0.7344, 0.9393, 0.684], ["Mg", 0.8636, 0.0428, 0.7311]]}, "run_times": ["r²SCAN and HSE06 on the channel's crystal in our DFT code (4 atoms): 11 s on 16 vCPUs (Intel Xeon).", "melt, quench and vibrations of the glass with PET-MAD, 6 runs (132 atoms): 2,830 to 3,625 s each on 4 vCPUs (AMD EPYC).", "r²SCAN relaxation of the glass in our DFT code, 6 runs (132 atoms): 139 to 285 s each on 16 vCPUs (AMD EPYC, Intel Xeon).", "levels of the glass in our DFT code, once with HSE06 and twice with dielectric-dependent PBE0, 6 runs (132 atoms): 309 to 537 s each on 16 vCPUs (AMD EPYC, Intel Xeon).", "melt and quench of the insulator on the channel with PET-MAD, 10 runs (309 atoms): 783 to 2,295 s each on 16 vCPUs (AMD EPYC, Intel Xeon).", "r²SCAN relaxation of the stack in our DFT code, 10 runs (399 atoms): 324 to 617 s each on 16 vCPUs (AMD EPYC, Intel Xeon)."]}